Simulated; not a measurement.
{"formula": "C10H12FeN6O2PdS4", "space_group": "P-1", "property": "magnetic ordering temperature, exchange couplings and magnons", "method": {"name": "r²SCAN+rVV10 fit to collinear orders' energies, with a classical Monte Carlo", "program": "The DFT code and UppASD 6.0.2", "known_error": "On insulators in our tests, it came within a quarter of the measured ordering temperature for 8 of 17, and was mostly too high."}, "notes": ["The couplings are from the energies of collinear orders, with the relaxed crystal held. 14 runs were made, in cells of up to 72 atoms. The k-meshes have 24 points.", "The Curie–Weiss temperature is much rougher than an ordering temperature, and can have the wrong sign where couplings compete.", "A coupling's neighbours are the number of such pairs that an atom of its first site has, on average.", "With the same couplings, quantum spins S would have mean-field and Curie–Weiss temperatures (S + 1)/S times as large as these classical ones.", "For Cr, Mn, Fe and Ni, r²SCAN's couplings are about 1.2 to 2.2 times too strong (judging by Alaei et al., arXiv:2504.15764). Classical spins order too low, which partly hides that in the temperature.", "The remaining notes are on the crystal's structure and ground state.", "Without a U, the gap in r²SCAN+rVV10 of a compound with moments on an open d shell can be several times too narrow.", "r²SCAN+rVV10 can choose the wrong magnetic order, or give one to a crystal that really has none."], "caution": "Some of these results are doubtful; see the notes after them.", "values": {"neel_temperature_K": 16, "mean_field_temperature_K": 40, "curie_weiss_temperature_K": -40, "model_keeps_the_order": true, "magnon_bandwidth_meV": 5.2, "mean_spins_with_what_they_induce_μB": {"Fe": 4.0}, "chief_couplings": [{"pair": "Fe–Fe", "distance_Å": 8.21, "neighbours": 2, "spins": "opposed", "J_meV": -3.31}, {"pair": "Fe–Fe", "distance_Å": 8.66, "neighbours": 2, "spins": "opposed", "J_meV": -1.88}]}, "structure": {"cell": {"a": 7.306, "b": 7.803, "c": 8.214, "alpha": 90.89, "beta": 92.73, "gamma": 69.87}, "sites": [["Fe", "1a", 0, 0, 0], ["Pd", "1h", 0.5, 0.5, 0.5], ["C", "2i", 0.0147, 0.4263, 0.3509], ["C", "2i", 0.0167, 0.3245, 0.4888], ["C", "2i", 0.2853, 0.8932, 0.3241], ["C", "2i", 0.3004, 0.1841, 0.9176], ["C", "2i", 0.3597, 0.6885, 0.8396], ["O", "2i", 0.0967, 0.2095, 0.921], ["N", "2i", 0.0023, 0.3982, 0.6373], ["N", "2i", 0.1868, 0.9537, 0.2075], ["N", "2i", 0.2233, 0.8064, 0.884], ["H", "2i", 0.0267, 0.366, 0.2301], ["H", "2i", 0.0362, 0.2739, 0.8173], ["H", "2i", 0.0296, 0.1822, 0.4793], ["H", "2i", 0.3191, 0.314, 0.8929], ["H", "2i", 0.3664, 0.1345, 0.0369], ["H", "2i", 0.3701, 0.0851, 0.824], ["S", "2i", 0.4175, 0.8179, 0.4919], ["S", "2i", 0.4465, 0.4784, 0.2166]], "relaxed_in": "r²SCAN+rVV10", "starting_structure": "a measured one from the Crystallography Open Database"}, "ground_state": {"method": "r²SCAN+rVV10", "program": "dft", "energy_above_hull_meV_per_atom": 281, "magnetic_order": "antiferromagnetic"}, "notes_on_the_results": {"notes": ["They are fitted to E = −Σ J e·e over pairs of unit vectors, so a positive J favours parallel spins. There are 4 couplings, out to 8.7 Å, which take in those of longer bonds. Of the couplings, 2 are too small to tell from none, and taken as none. The fit misses the energies by 0.44 meV per spin, where those energies span 11 meV per spin. So large a misfit could hide weak couplings that matter, so the results are rough.", "All of one atom's couplings add up to: Fe +10.4 meV. In such a sum each counts as positive where it favours this order. In the model, parallel spins lie 10 meV per spin above this order, with the structure held.", "In the model this order is stable against every small turn, so no spiral, canting or other order lies lower.", "In one direction its order has next to no stiffness, since its layers or chains are hardly coupled or since couplings cancel, and a lone layer or chain of such spins never quite orders. So the Monte Carlo's figure is only an estimate: the temperature at which the order spreads across the finite sample that was simulated, or across one of its layers. Whether and where the real crystal orders would depend on its anisotropy and on quantum fluctuations, which are left out.", "The magnons are from linear spin-wave theory without anisotropy, and long waves travel at 5.2 km/s in the fastest direction. The long waves' speed in the slowest direction couldn't be settled. But the long waves depend too much on distant couplings for that to be given as a value.", "The remaining notes are on the crystal's structure and ground state.", "Its volume ends 5% smaller than in the measured structure from which it began. The calculation leaves out thermal and zero-point expansion."]}, "run_times": {"this_property": ["r²SCAN+rVV10 single point, 14 runs (72 atoms, 24 k-points, spin-polarised): 27 to 52 s each on 16 vCPUs (AMD EPYC), summing to 8.7 min.", "UppASD, classical Heisenberg Monte Carlo temperature scan with the model's ground state and spin waves (2 spins and 4 couplings per cell, supercells of some thousands of spins): 49 s on 16 vCPUs (AMD EPYC).", "Together these used 2.5 vCPU-hours."]}}